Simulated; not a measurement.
{"formula": "NaN3", "space_group": "C2/m", "property": "electronic permittivity and Born charges", "method": {"name": "HSE06 perturbation theory, with the ions held, on the structure from r²SCAN", "program": "dft", "known_error": "In our tests of HSE06 on 19 crystals without moments, the electronic permittivity was typically 2% from the measured one, and at worst 35% too low."}, "notes": ["The indices and the reflectance, at normal incidence, hold well below the gap and above the vibrations, and the polarisability is by Clausius and Mossotti's relation. A single permittivity is a mean over directions, and the single index and the reflectance follow from the mean electronic permittivity. The principal indices are listed lowest first, and the birefringence is their spread.", "Tensors have x along a and y in the plane of a and b, and a Born tensor is that of the atom at its site's listed position, with a row for each direction of the field. An element's sites are numbered in the structure's order.", "The structure's stability wasn't tested in HSE06.", "The remaining notes are on the crystal's structure and ground state.", "r²SCAN makes azides too stable beside N₂. So an azide can seem stable though the real one would release energy by giving off N₂.", "The gap in r²SCAN is typically 20 to 30% too narrow, by our tests."], "structure": {"cell": {"a": 6.126, "b": 3.651, "c": 5.2, "beta": 105.74}, "sites": [["Na", "2a", 0, 0, 0], ["N", "2d", 0, 0.5, 0.5], ["N", "4i", 0.3941, 0, 0.2753]], "relaxed_in": "r²SCAN", "starting_structure": "a calculated one from the Materials Project"}, "values": {"electronic_permittivity": 2.33, "refractive_index": 1.53, "principal_refractive_indices": [1.368, 1.378, 1.794], "birefringence": 0.426, "reflectance_below_the_gap": 0.043, "electronic_polarisability_Å3_per_formula_unit": 4.1, "electronic_permittivity_tensor": [[2.0, 0, 0.34], [0, 1.87, 0], [0.34, 0, 3.12]], "born_charges_e": [{"site": "Na", "mean": 1.21, "tensor": [[1.04, 0, 0.16], [0, 1.04, 0], [0.02, 0, 1.56]]}, {"site": "N1", "mean": 1.15, "tensor": [[0.33, 0, 0.87], [0, 0.02, 0], [0.98, 0, 3.09]]}, {"site": "N2", "mean": -1.18, "tensor": [[-0.69, 0, -0.51], [0, -0.53, 0], [-0.5, 0, -2.33]]}]}, "measured": ["Measured on NaN3 (R-3m): electronic permittivity 2.2.", "Measured on NaN3 (R-3m): refractive index 1.38 (in the basal plane).", "Measured on NaN3 (R-3m): refractive index 1.52 (along c).", "Measured on NaN3 (R-3m): size of the birefringence 0.36 (at 589 nm)."], "ground_state": {"method": "r²SCAN", "program": "dft", "energy_above_hull_meV_per_atom": 0, "magnetic_order": "none"}, "run_times": {"this_property": ["HSE06 single point (4 atoms, 48 k-points): 6 s on 16 vCPUs (Intel Xeon).", "HSE06 DFPT permittivity and Born charges with their ground state (4 atoms, 48 k-points, further k-points of its own for the field's response): 20 s on 16 vCPUs (Intel Xeon).", "Together these used 6.9 vCPU-minutes."]}}